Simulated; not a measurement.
{"formula": "KBOF2", "space_group": "P2_1/c", "property": "point defect", "of": {"defect": "interstitial H"}, "method": {"name": "HSE06 supercell at one k-point, with the atoms held where r²SCAN left them after a search in PBEsol, and corrected for its size", "program": "VASP 6.6.1, with our DFT code for the band gap and the permittivities, and pydefect 0.10.1 for the correction", "known_error": "Hydrogen's levels were 0.09 eV from measured ones on average in eight semiconductors, though in wide gaps it came out deep where a shallow state is also seen."}, "notes": ["Charges from +1 to −1 were calculated, in a supercell of 120 atoms whose images lie 11.9 Å apart. There, at one mean-value k-point, away from Γ, VASP relaxed twelve defect structures with PBEsol, and then, with r²SCAN, the best at each charge that the defect held. A relaxation stops, often at its first step in the second functional, once it is predicted to gain under 4 meV more in the first or 8 meV in the second, and that gain is counted. One that runs out of steps may have up to 50 meV left. The size correction (after Kumagai and Oba) uses a static permittivity of 4.8 to 5.6 by axis.", "Only its likeliest places were calculated, so a lower one may have been missed. Only the nearest neighbours are listed, so longer bonds may be left out.", "The remaining notes are on the crystal's structure and ground state.", "The gap in r²SCAN is typically 20 to 30% too narrow, by our tests."], "caution": "Some of these results are doubtful; see the notes after them.", "values": {"host_band_gap_eV": 8.11, "stable_charges": [1, -1], "transition_levels": [{"charges": "+1/-1", "above_valence_band_eV": 4.78, "below_conduction_band_eV": 3.33}]}, "structure": {"cell": {"a": 9.732, "b": 6.919, "c": 15.077, "beta": 128.7}, "sites": [["K", "4e", 0.1039, 0.0928, 0.431], ["K", "4e", 0.2852, 0.5664, 0.5823], ["K", "4e", 0.347, 0.7163, 0.8527], ["B", "4e", 0.0844, 0.1476, 0.1762], ["B", "4e", 0.2859, 0.1079, 0.6913], ["B", "4e", 0.346, 0.2332, 0.8654], ["O", "4e", 0.1414, 0.2386, 0.6256], ["O", "4e", 0.1999, 0.1392, 0.2967], ["O", "4e", 0.3576, 0.0828, 0.8062], ["F", "4e", 0.051, 0.549, 0.6313], ["F", "4e", 0.0896, 0.7152, 0.3665], ["F", "4e", 0.2292, 0.5818, 0.1357], ["F", "4e", 0.3431, 0.1514, 0.9531], ["F", "4e", 0.421, 0.1662, 0.6827], ["F", "4e", 0.4902, 0.6547, 0.0692]], "relaxed_in": "r²SCAN", "starting_structure": "a measured one from the Crystallography Open Database"}, "ground_state": {"method": "r²SCAN", "program": "our DFT code", "energy_above_hull_meV_per_atom": 0, "magnetic_order": "none"}, "notes_on_the_results": {"notes": ["VASP then ran HSE06 on three of the defect's structures and on the perfect cell, with the atoms held. Those are the states that were stable in r²SCAN or might become so, and the hybrid hasn't tested any other charge. The valence-band top is the perfect cell's highest level, moved by r²SCAN's step from its k-point to the true top, and the gap of 8.1 eV is HSE06's by our DFT code.", "As the Fermi level rises through the gap, the defect's charge goes from +1 to −1. (+1/−1) lies 4.78 eV above the valence-band top and 3.33 eV below the conduction-band bottom. It takes more than one electron at once (negative U), and there the charge 0 lies 0.64 eV higher.", "Counting from the valence-band top, the study from r²SCAN's energies, in the same gap, has (+1/−1) at 4.69 eV.", "At a charge of +1, it has 1 F at 1.00 Å. At a charge of −1, it has 1 B at 1.24 Å, and one B atom has moved 1.1 Å towards it.", "HSE06 often makes so wide a gap too narrow, by a few tenths of an eV or, in the widest, by over 2 eV, so levels may lie further from one edge or both than is given, and one just inside the true gap may be missed."]}, "run_times": {"this_property": ["Our DFT code, r²SCAN single point (60 atoms, 12 k-points): 32 s on 4 vCPUs (Intel Xeon Platinum 8375C).", "Our DFT code, HSE06 single point (60 atoms, 8 k-points): 3.5 min on 32 vCPUs (Intel Xeon).", "Our DFT code, r²SCAN single point with band energies (60 atoms, 45 k-points, bands at 4 k-points): 18 s on 16 vCPUs (Intel Xeon).", "Our DFT code, r²SCAN DFPT Γ-point phonons, permittivity and Born charges with their ground state (60 atoms, 12 k-points, further k-points of its own for the field's response): 9 s on one H100 GPU.", "pydefect, finite-size charge corrections, 14 runs: 2 to 3 s each on 4 vCPUs, summing to 33 s.", "Its runs, timed or not, include those on the perfect crystal, and the semilocal search for the defect's structures."]}}